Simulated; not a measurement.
{"formula": "Ba2Cu3O6", "space_group": "P2/m", "property": "altermagnetism and spin splitting", "method": {"name": "r²SCAN", "program": "dft", "known_error": "Its classing of a given order agreed with a second analysis for all 137 antiferromagnets in our tests, so it is as sure as the calculated order and structure."}, "notes": ["The remaining notes are on the crystal's structure and ground state.", "r²SCAN can choose the wrong magnetic order, or give one to a crystal that really has none."], "caution": "The crystal's structure or ground state is in some doubt; see the notes after the results.", "structure": {"cell": {"a": 8.202, "b": 7.403, "c": 12.619, "beta": 115.54}, "sites": [["Ba", "2m", 0.0965, 0, 0.2472], ["Ba", "2m", 0.4594, 0, 0.7503], ["Ba", "2n", 0.2007, 0.5, 0.7465], ["Ba", "2n", 0.2386, 0.5, 0.2492], ["Cu", "2i", 0, 0.2497, 0], ["Cu", "2k", 0, 0.2555, 0.5], ["Cu", "4o", 0.3354, 0.248, 0.5], ["Cu", "4o", 0.3337, 0.2516, 0.0003], ["O", "4o", 0.1034, 0.2695, 0.3877], ["O", "4o", 0.1002, 0.2641, 0.8886], ["O", "4o", 0.2472, 0.2548, 0.6088], ["O", "4o", 0.248, 0.2348, 0.1119], ["O", "4o", 0.4287, 0.2528, 0.8932], ["O", "4o", 0.4274, 0.2302, 0.3908]], "relaxed_in": "r²SCAN", "starting_structure": "a calculated one from the Materials Project"}, "values": {"is_altermagnet": false, "largest_spin_moment_within_a_sphere_μB": 0.57}, "ground_state": {"method": "r²SCAN", "program": "dft", "energy_above_hull_meV_per_atom": 0, "magnetic_order": "antiferromagnetic"}, "notes_on_the_results": {"notes": ["In the calculated order, spins are opposed in all of the Cu2–Cu2 pairs at 3.62 Å and in all of the Cu1–Cu1 pairs at 3.70 Å. An element's sites are numbered as they come in the structure. The real crystal's pattern can be another.", "It isn't an altermagnet, since an inversion takes one spin's atoms to the other's, which makes the two spins' bands the same at every k-point. None of the orders that were searched is one.", "The remaining notes are on the crystal's structure and ground state.", "The crystal's relaxation moved far from the starting structure.", "Without a U, the gap in r²SCAN of a compound with moments on an open d shell can be several times too narrow."]}}